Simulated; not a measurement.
{"formula": "CuPdS2", "space_group": "Pmna", "property": "Bader charges", "method": {"name": "r²SCAN, with Bader's analysis of the density", "program": "our DFT code", "known_error": "In our tests on over 100 crystals, our DFT code's and VASP's mean charges of an element differed by 0.01 e in the median, and by about 0.3 e at most, in perchlorates, where our DFT code's match a calculation with all the electrons."}, "notes": ["A Bader charge is not an oxidation state: in a salt it's usually smaller, and in an alloy it also counts how the atoms share the space.", "Our own script averages the atoms' charges, and gives any maximum of the density on a bond between two like atoms of a non-metal or metalloid to those atoms.", "Electrons between the atoms, as in an electride, count as an atom's unless the density has a maximum there."], "structure": {"cell": {"a": 6.075, "b": 4.818, "c": 5.016}, "sites": [["Cu", "2a", 0, 0, 0], ["Pd", "2c", 0.5, 0.5, 0], ["S", "4g", 0.25, 0.2417, 0.25]], "relaxed_in": "r²SCAN", "starting_structure": "a calculated one, made by putting other elements into a structure from the Materials Project or the Crystallography Open Database and relaxing it with the learned potential PET-OMat"}, "values": {"mean_charges_e": {"Cu": 0.66, "Pd": 0.36, "S": -0.51}, "mean_basin_volumes_Å3": {"Cu": 13.5, "Pd": 19.4, "S": 20.2}}, "ground_state": {"method": "r²SCAN", "program": "our DFT code", "energy_above_hull_meV_per_atom": 35, "magnetic_order": "none"}, "run_times": {"this_property": ["Our DFT code, r²SCAN single point with Bader charges (8 atoms, 588 k-points): 19 s on 4 vCPUs (AMD EPYC)."]}}